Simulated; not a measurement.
{"formula": "Ag2BeSnSe4", "space_group": "I-4", "property": "point defect", "of": {"defect": "Sn on Ag's site", "site": ["Ag", "2a", 0, 0, 0]}, "method": {"name": "r²SCAN+rVV10 supercell at one k-point, searched from several starting structures in PBEsol, corrected for its size, and set against HSE06's band edges", "program": "VASP 6.6.1, with our DFT code for the band edges and the permittivity, and pydefect 0.10.1 for the correction", "known_error": "This sort of defect wasn't checked systematically, but donors' levels deeper than 0.1 eV were 0.4 eV from measured ones on average, and anion vacancies' 0.6 eV; formation energies were 0.5 eV off for Schottky and Frenkel pairs, nearly all in halides, and a like calculation of neutral oxygen vacancies was 0.8 eV off."}, "notes": ["Charges from +3 to −1 were calculated, in a supercell of 48 atoms whose images lie 10.9 Å apart. There, at one mean-value k-point, away from Γ, VASP relaxed 20 defect structures with PBEsol, and then, with r²SCAN+rVV10, the best at each charge that the defect held. A relaxation stops, often at its first step in the second functional, once it is predicted to gain under 4 meV more in the first or 8 meV in the second, and that gain is counted. One that runs out of steps may have up to 50 meV left. The size correction (after Kumagai and Oba) uses a static permittivity of 10.9 to 11.1 by axis. Of two sites it is on the one that is lowest at a charge of +3, by 0.00 eV in PBEsol. Its other charges were started only there, and on another site its levels may differ.", "The remaining notes are on the crystal's structure and ground state.", "r²SCAN+rVV10 puts Cu's and Ag's filled d levels too high, so such a compound's gap is typically 0.6 to 1.1 eV too narrow, and can close."], "caution": "Some of these results are doubtful; see the notes after them.", "values": {"host_band_gap_eV": 1.43, "stable_charges": [2, 1, -1], "further_charges_may_be_stable": true, "transition_levels": [{"charges": "+2/+1", "above_valence_band_eV": 0.09, "below_conduction_band_eV": 1.34}, {"charges": "+1/-1", "above_valence_band_eV": 1.38, "below_conduction_band_eV": 0.06}], "formation_energy_with_fermi_level_at_valence_band_top_eV": {"+3": 0.66, "+2": 0.61, "+1": 0.7, "0": 2.09, "-1": 3.45}, "formation_energy_with_fermi_level_in_mid_gap_eV": 1.42, "growth_for_these_energies": {"favours_the_defect": "most", "chemical_potentials_from_elements_at_0_K_eV": {"Sn": -0.95, "Ag": -0.1}, "in_equilibrium_with": ["the phases into which the crystal would decompose, in its place", "solid BeSe from the Materials Project", "solid AgSnSe₂ from the Materials Project"]}, "opposite_growth": {"chemical_potentials_from_elements_at_0_K_eV": {"Sn": -1.24, "Ag": -0.17}, "in_equilibrium_with": ["the phases into which the crystal would decompose, in its place", "solid BeSe from the Materials Project", "solid Ag₈SnSe₆ from the Materials Project", "solid AgSe₂ (structure by analogy)"], "adds_to_formation_energy_eV": 0.22}, "unpaired_electrons": {"+2": 1, "+1": 0, "-1": 0}}, "structure": {"cell": {"a": 5.965, "c": 10.844}, "sites": [["Ag", "2a", 0, 0, 0], ["Ag", "2c", 0, 0.5, 0.25], ["Be", "2b", 0, 0, 0.5], ["Sn", "2d", 0, 0.5, 0.75], ["Se", "8g", 0.2159, 0.227, 0.6127]], "relaxed_in": "r²SCAN+rVV10", "starting_structure": "a calculated one from the Alexandria database"}, "ground_state": {"method": "r²SCAN+rVV10", "program": "our DFT code", "energy_above_hull_meV_per_atom": 15, "magnetic_order": "none"}, "notes_on_the_results": {"notes": ["Aligned by the mean electrostatic potential, HSE06's valence-band top lies 0.36 eV below r²SCAN+rVV10's, and its conduction-band bottom 0.22 eV above r²SCAN+rVV10's, whose gap is 0.85 eV with the supercell's settings. These values leave out spin–orbit coupling, which narrows the ground state's gap by 0.04 eV. Unless it is said below, a deep level stays put while those edges move, so its depth changes by that edge's shift.", "The level (+1/−1) takes more than one electron at once, but there the charge 0 lies 0.01 eV higher, so near that a negative U isn't shown.", "At a charge of +2, with one unpaired electron and 78% of the atoms' spin on one Sn and four Se, it has 4 Se at 2.73 to 2.77 Å, where Ag had 4 Se at 2.65 Å. At a charge of +1, it has 4 Se at 2.82 to 2.85 Å, where Ag had 4 Se at 2.65 Å, and lies 0.6 Å off the site. At a charge of −1, it has 4 Se at 2.69 to 2.94 Å and 1 Ag at 3.21 Å, where Ag had 4 Se at 2.65 Å, and lies 1.1 Å off the site, and 2 Se atoms have moved 0.8 Å off their sites.", "These energies put the crystal 15 meV per atom above its competing phases of other formulas, which is within the functional's error, so it is taken as level with them, which narrows the chemical potentials' range or fixes them.", "At a charge of −1 at least one starting structure didn't settle, or rearranged the whole cell, and is left out. That near the valence-band top, and at so high a charge, (+2/+1) may not lie in the gap at all, given the error of the correction for the cell's size.", "At a charge of +3, where it isn't stable, the last carriers may be the band's own, which only so small a cell holds near the defect. The size correction reaches 1.7 eV, so the energy at a charge of +3 is less sure. The level (+2/+1) lies inside r²SCAN's own valence band, and would leave the gap if it moved with that edge to HSE06's. The level (+1/−1) lies so near the conduction-band bottom that the charge −1 may not be stable. Places off the site weren't searched at a charge of +3, and so small an ion may lie lower at one. Only the nearest neighbours are listed, so longer bonds may be left out."]}, "run_times": {"this_property": ["Our DFT code, r²SCAN single point, 2 runs (8 atoms): 10 s (4×4×4 k-mesh) and 19 s (200 k-points) on 4 vCPUs (AMD EPYC).", "Our DFT code, r²SCAN single point with band energies, 3 runs (8 atoms): from 12 s (5×5×5 k-mesh, bands at 4 k-points) to 32 s (128 k-points, bands at 97 k-points) on 4 vCPUs (AMD EPYC), summing to 59 s.", "Our DFT code, HSE06 single point with band energies (8 atoms, 75 k-points, bands at 2 k-points): 68 s on 16 vCPUs (AMD EPYC).", "Our DFT code, r²SCAN DFPT Γ-point phonons, permittivity and Born charges with their ground state (8 atoms, 128 k-points, 9×9×9 k-mesh for the density and further k-points of its own for the field's response): 1.9 min on 16 vCPUs (AMD EPYC).", "pydefect, finite-size charge corrections, 21 runs: 2 to 3 s each on 4 vCPUs (AMD EPYC), summing to 46 s.", "Its runs, timed or not, include those on the perfect crystal, and any on an element, but not those behind its hull of competing phases."]}}